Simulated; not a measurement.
{"formula": "BaIn2Si2", "space_group": "Cmcm", "property": "relaxed structure and formation energy", "method": {"name": "r²SCAN", "program": "dft", "known_error": "On alloys and other crystals with few anions or none in our tests, it missed measured formation enthalpies by 0.05 eV per atom and volumes by 1.5% on average. Its competing phases and elements may have used any of our builds. Put on one zero, their energies agreed within 0.13 meV per atom in nine of ten, but about one magnetic run in fifty ended in another state."}, "notes": ["A learned potential took the relaxation's first steps, and DFT finished it. No distortion of lower symmetry was looked for, except any that an order of spins or orbitals brings, so the crystal may be unstable against one.", "The hull is built from a list of measured and predicted phases of these elements, in the same method. Most of those were relaxed by a learned potential and then loosely by DFT, which in a few left the potential's cell as it was.", "The states at the Fermi level are averaged over about 0.1 eV.", "The formation energy is relative to bcc Ba, tetragonal In and diamond Si."], "structure": {"cell": {"a": 4.571, "b": 11.275, "c": 10.617}, "sites": [["Ba", "4c", 0, 0.0865, 0.25], ["In", "8f", 0, 0.378, 0.0388], ["Si", "8f", 0, 0.2021, 0.6391]], "relaxed_in": "r²SCAN", "before_relaxation": {"source": "a calculated one from the Alexandria database", "space_group": "Cmcm", "cell": {"a": 4.611, "b": 11.311, "c": 10.668}, "sites": [["Ba", "4c", 0, 0.0865, 0.25], ["In", "8f", 0, 0.3776, 0.04], ["Si", "8f", 0, 0.2022, 0.6392]]}}, "values": {"formation_energy_eV_per_atom": -0.329, "energy_above_hull_meV_per_atom": 64, "cohesive_energy_eV_per_atom": 3.56, "band_gap_eV": 0.0, "states_at_fermi_level_per_eV_per_atom": 0.19, "unenhanced_sommerfeld_coefficient_mJ_per_K2_per_mol_of_atoms": 0.44, "density_g_per_cm3": 5.14, "volume_Å3_per_atom": 27.36, "magnetic_order": "none", "dimensions_of_bonding": 3, "is_polar": false, "nearest_neighbours_Å": {"Si–Si": 2.35, "In–Si": 2.68, "Ba–Si": 3.46}, "neighbours": {"Ba": "6 Si (2 at 3.46 and 4 at 3.51 Å) and 10 In (4 at 3.85, 4 at 3.97 and 2 at 3.98 Å)", "In": "3 Si (2 at 2.68 and 1 at 2.74 Å), 1 In at 2.87 Å and 5 Ba (2 at 3.85, 2 at 3.97 and 1 at 3.98 Å) [2 more In at 3.77 Å]", "Si": "1 Si at 2.35 Å, 3 In (2 at 2.68 and 1 at 2.74 Å) and 3 Ba (1 at 3.46 and 2 at 3.51 Å)"}, "lowest_mixture_of_other_formulas": [{"formula": "BaIn4", "space_group": "I4/mmm", "share_of_atoms": 0.5, "formation_energy_eV_per_atom": -0.513, "structure_is_from": "the Materials Project"}, {"formula": "BaSi2", "space_group": "Pnma", "share_of_atoms": 0.3, "formation_energy_eV_per_atom": -0.456, "structure_is_from": "the Materials Project"}, {"formula": "Si", "share_of_atoms": 0.2}], "energy_above_that_mixture_meV_per_atom": 64}, "notes_on_the_results": {"notes": ["Another structure of this formula, one built by analogy with a form of BaAl₂Si₂, in space group Pnma, lies 36 meV per atom above the crystal.", "No moments survive from a start with parallel spins.", "Its electrons could fill whole bands, but these overlap the next by at least 0.95 eV."]}, "run_times": {"relaxation_and_ground_state": ["The learned potential PET-MAD, first guess at the structure, which DFT may not use (10 atoms): 14 s on 4 vCPUs (AMD EPYC).", "r²SCAN single point, 4 runs (10 atoms): from 12 s (48 k-points, spin-polarised) to 23 s (384 k-points) on 4 vCPUs (AMD EPYC), summing to 66 s.", "r²SCAN relaxation, 2 runs (10 atoms): 9 s (180 k-points, 5 steps) and 11 s (384 k-points, 4 steps) on 16 vCPUs (AMD EPYC).", "r²SCAN single point with band energies (10 atoms, 180 k-points, bands at 160 k-points): 13 s on 16 vCPUs (AMD EPYC).", "Together these used 14 vCPU-minutes."]}}